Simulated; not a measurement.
{"formula": "NbS4", "space_group": "C2/c", "property": "Seebeck coefficient against doping and temperature", "of": {"carriers": "electrons"}, "method": {"name": "Boltzmann equation at a constant relaxation time, on r²SCAN's bands with spin–orbit coupling and without rVV10", "program": "The DFT code and BoltzTraP2 26.3.1"}, "notes": ["BoltzTraP2 interpolated the bands from 457 k-points that symmetry leaves distinct, and misses further points near the edges by about 2 meV.", "Each mass is that of one parabolic band with as many electrons and the same conductivity or Seebeck coefficient. Those are of the electrons alone, and count the undoped crystal's own among them.", "While one sign of carrier conducts, the coefficient depends on how the relaxation time changes with energy, and not on its length. The second set of values has scattering in proportion to the density of states, which in doped crystals missed measurements by more, nearly always falling short, and sometimes had the wrong sign.", "The highest power factor is sought among the dopings of 10¹⁷ to 10²¹ per cm³ that give the coefficient the carriers' own sign, and leave the Fermi level within 0.5 eV of the gap.", "Doping only moves the Fermi level in the static crystal's bands, which is crude at 10²¹ per cm³. Phonon drag and polarons are left out, and whether the crystal can be so doped or so heated isn't calculated."], "caution": "Some of these results are doubtful; see the notes after them.", "structure": {"cell": {"a": 13.261, "b": 10.491, "c": 7.012, "beta": 112.78}, "sites": [["Nb", "8f", 0.133, 0.2516, 0.3828], ["S", "8f", 0.0114, 0.1539, 0.019], ["S", "8f", 0.03, 0.3488, 0.0361], ["S", "8f", 0.2265, 0.3099, 0.7564], ["S", "8f", 0.2474, 0.4407, 0.5558]], "relaxed_in": "r²SCAN+rVV10", "starting_structure": "a guess, made by putting other elements into another crystal's structure, and relaxing or resizing it with learned potentials"}, "values": {"net_doping_per_cm3": [1e+18, 1e+19, 1e+20, 1e+21], "seebeck_coefficient_microvolt_per_K": {"300 K": [-566, -370, -191, -69], "600 K": [-678, -480, -287, -121], "900 K": [-481, -533, -340, -156]}, "seebeck_coefficient_with_scattering_by_density_of_states_microvolt_per_K": {"300 K": [-479, -284, -114, -11], "600 K": [-592, -394, -204, -51], "900 K": [-417, -455, -264, -89]}, "seebeck_coefficient_by_axis_microvolt_per_K": {"best conducting": {"300 K": [-564, -368, -186, -51], "600 K": [-664, -466, -272, -102], "900 K": [-698, -519, -323, -139]}, "second": {"300 K": [-572, -377, -205, -110], "600 K": [-717, -519, -327, -156], "900 K": [-12, -554, -375, -184]}, "third": {"300 K": [-601, -408, -256, -137], "600 K": [-769, -571, -376, -179], "900 K": [-601, -598, -403, -200]}}, "conductivity_over_relaxation_time_1e18_per_ohm_m_s": {"300 K": [0.035, 0.35, 3.3, 23], "600 K": [0.026, 0.26, 2.5, 20], "900 K": [0.028, 0.2, 2.0, 16]}, "conductivity_over_relaxation_time_by_axis_1e18_per_ohm_m_s": {"best conducting": {"300 K": [0.088, 0.87, 8.2, 51], "600 K": [0.062, 0.61, 5.9, 41], "900 K": [0.051, 0.44, 4.2, 33]}, "second": {"300 K": [0.014, 0.14, 1.3, 13], "600 K": [0.013, 0.13, 1.3, 13], "900 K": [0.025, 0.12, 1.2, 11]}, "third": {"300 K": [0.0032, 0.031, 0.3, 5.6], "600 K": [0.0044, 0.044, 0.46, 5.7], "900 K": [0.0064, 0.049, 0.49, 5.2]}}, "undoped_seebeck_coefficient_microvolt_per_K": {"600 K": 22, "900 K": 81}, "undoped_seebeck_coefficient_with_scattering_by_density_of_states_microvolt_per_K": {"600 K": -170, "900 K": 114}, "undoped_seebeck_coefficient_by_axis_microvolt_per_K": {"best conducting": {"600 K": 794, "900 K": 560}, "second": {"600 K": -1036, "900 K": -746}, "third": {"600 K": 116, "900 K": -101}}, "undoped_conductivity_over_relaxation_time_1e18_per_ohm_m_s": {"600 K": 0.00033, "900 K": 0.02}, "undoped_conductivity_over_relaxation_time_by_axis_1e18_per_ohm_m_s": {"best conducting": {"600 K": 0.00054, "900 K": 0.036}, "second": {"600 K": 0.0004, "900 K": 0.02}, "third": {"600 K": 6.5e-05, "900 K": 0.0041}}, "undoped_carriers_of_each_sign_per_cm3": {"600 K": 6200000000000000.0, "900 K": 4.4e+17}, "fermi_level_above_the_conduction_band_bottom_eV": {"300 K": [-0.1, -0.04, 0.03, 0.16], "600 K": [-0.28, -0.16, -0.03, 0.13], "900 K": [-0.47, -0.3, -0.12, 0.09]}, "conductivity_mass_in_electron_masses": {"300 K": [0.8, 0.81, 0.86, 1.2], "600 K": [1.1, 1.1, 1.1, 1.4], "900 K": [1.4, 1.4, 1.4, 1.7]}, "seebeck_mass_in_electron_masses": {"300 K": [1.8, 1.8, 1.9, 2.4], "600 K": [2.1, 2.1, 2.1, 2.3], "900 K": [2.2, 2.2, 2.2, 2.2]}, "highest_power_factor_over_relaxation_time_1e10_W_per_m_K2_s": {"300 K": 13, "600 K": 31, "900 K": 41}, "doping_at_that_power_factor_per_cm3": {"300 K": 3e+20, "600 K": 6e+20, "900 K": 8e+20}, "seebeck_coefficient_at_that_power_factor_microvolt_per_K": {"300 K": -130, "600 K": -158, "900 K": -176}, "gap_of_these_bands_eV": 1.11}, "ground_state": {"method": "r²SCAN+rVV10", "program": "dft", "energy_above_hull_meV_per_atom": 16, "magnetic_order": "none"}, "notes_on_the_results": {"notes": ["The undoped crystal's own electrons and holes change the coefficient by 10 μV/K or more up to 10¹⁸ per cm³ at 900 K, and the second set's often at heavier doping and lower temperature too. Those values hang on the gap, and on giving electrons and holes the same relaxation time. r²SCAN usually makes a gap too narrow.", "The bands have a gap of 1.11 eV, against a gap of 1.11 eV without spin–orbit coupling.", "Within 0.3 eV of their bottom, the conduction bands have minima at the zone-boundary point k = (1, 0, 0) (one valley), at Γ (one valley, 0.13 eV higher), at the zone-boundary point k = (1, 0, 0) (one valley, 0.17 eV higher) and at Γ (one valley, 0.29 eV higher). Here k is in the reciprocal axes of the conventional cell. Valleys with a barrier of under 15 meV between them count as one.", "The undoped values hang on the gap, and the coefficient above all on the assumption that electrons and holes have the same relaxation time. At 600 K the two sets disagree even in its sign, so the bands alone don't settle it. At 600 K they hold only for a perfect crystal, since a real one's defects can outnumber so few carriers. At 600 K the coefficient can be tens of μV/K off, since the sums count no state over 18 kT from the Fermi level. At 300 K the gap is too wide for the sums to give them.", "The values without an axis are for grains of all orientations side by side. In so low a symmetry the axes are the conductivity's principal ones, which are found anew at each doping and temperature. It can conduct under 5% as well along the third as it does at best, so the coefficient there is of little use, and a few carriers of the other sign can set it.", "The remaining notes are on the crystal's structure and ground state.", "Learned potentials relaxed some other structures of this formula and put them higher, and DFT didn't calculate them, so one may still be lower.", "At its size, the gap in r²SCAN+rVV10 is typically 20 to 40% too narrow, by our tests, and can be under half the real one."], "on_the_method": {"known_error": "In our only tests with gaps over 1 eV in r²SCAN, on three oxides and TiCoSb, whose gaps reach 2.2 eV, it fell short of all 14 measured coefficients, typically by a third."}}, "run_times": {"this_property": ["r²SCAN single point (20 atoms, 24 k-points): 9 s on 4 vCPUs (AMD EPYC).", "r²SCAN single point (20 atoms, 96 k-points): 10 s on 16 vCPUs (AMD EPYC).", "r²SCAN single point with band energies, 2 runs (20 atoms, 24 k-points): 12 s (bands at 68 k-points) and 13 s (bands at 54 k-points) on 16 vCPUs (AMD EPYC).", "r²SCAN single point with band energies (20 atoms, 24 k-points, bands at 15 k-points): 16 s on 4 vCPUs (AMD EPYC).", "r²SCAN+SOC single point with band energies, 4 runs (20 atoms, 24 k-points): from 32 s (bands at 33 k-points) to 2.0 min (bands at 199 k-points) on 16 vCPUs (AMD EPYC), summing to 5.3 min.", "BoltzTraP2, band interpolation and Boltzmann transport (20 atoms, 12 bands, 457 irreducible k-points): 5 s on 4 vCPUs (AMD EPYC).", "BoltzTraP2, band interpolation and search for valleys (20 atoms, 12 bands, 457 irreducible k-points): 3 s on 4 vCPUs (AMD EPYC).", "Together these used 97 vCPU-minutes."]}}